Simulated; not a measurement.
{"formula": "AgZn4Ga3", "space_group": "C2/m", "property": "plasma frequency and Fermi velocity", "method": {"name": "r²SCAN", "program": "The DFT code and BoltzTraP2 26.3.1", "known_error": "In our tests on 28 metals, its plasma frequencies missed the measured ones by 13% in the median and were mostly too high, most of all in the magnets Fe and FeSn, at 1.7 and 2.6 times the measured."}, "notes": ["BoltzTraP2 interpolated the bands from 3572 irreducible k-points. The sums over the Fermi surface are at 300 K, without spin–orbit coupling. The plasma frequency is Drude's, unscreened. All electrons are taken to have one mean free path λ, which isn't calculated. Correlations that make electrons heavier are left out."], "structure": {"cell": {"a": 16.045, "b": 3.937, "c": 4.08, "beta": 92.87}, "sites": [["Ag", "2a", 0, 0, 0], ["Zn", "4i", 0.1284, 0, 0.6255], ["Zn", "4i", 0.2538, 0, 0.273], ["Ga", "2d", 0, 0.5, 0.5], ["Ga", "4i", 0.3702, 0, 0.8743]], "relaxed_in": "r²SCAN", "starting_structure": "a calculated one from the Alexandria database"}, "values": {"plasma_frequency_eV": 8.43, "rms_fermi_velocity_1e5_m_per_s": 12.8, "resistivity_times_mean_free_path_1e-16_ohm_m2": 9.24, "lowest_plasma_frequency_eV": 7.39, "highest_plasma_frequency_eV": 9.02, "resistivity_times_mean_free_path_along_best_axis_1e-16_ohm_m2": 8.24, "resistivity_times_mean_free_path_along_worst_axis_1e-16_ohm_m2": 11.2}, "ground_state": {"method": "r²SCAN", "program": "dft", "energy_above_hull_meV_per_atom": 98, "magnetic_order": "none"}, "notes_on_the_results": {"notes": ["The plasma frequency is 9.02 eV at 20° from the normal to the ab plane, 8.79 along b and 7.39 at 6° from [10−1], with a root mean square of 8.43. On their own k-mesh, these sums have 0.27 states per eV and atom at the Fermi level.", "The resistivity times λ is 8.24 × 10⁻¹⁶ Ω m² at 17° from the normal to the ab plane, 8.75 along b and 11.2 at 17° from a, with a harmonic mean of 9.24."]}, "run_times": {"this_property": ["r²SCAN single point with band energies, 9 runs (8 atoms, 320 k-points): from 6 s (bands at 164 k-points) to 23 s (bands at 1,214 k-points) on 16 vCPUs (AMD EPYC), summing to 2.4 min.", "BoltzTraP2, band interpolation and Boltzmann transport, 3 runs (8 atoms, 7 bands): from 12 s (432 irreducible k-points) to 20 s (1,214 irreducible k-points) on 4 vCPUs (AMD EPYC), summing to 48 s.", "BoltzTraP2, band interpolation and Boltzmann transport (8 atoms, 7 bands, 3,572 irreducible k-points): 36 s on 32 vCPUs (AMD EPYC).", "Together these used 60 vCPU-minutes."]}}